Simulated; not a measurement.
{"formula": "MgRhIn2", "space_group": "Cmcm", "property": "Bader charges", "method": {"name": "r²SCAN, with Bader's analysis of the density", "program": "our DFT code", "known_error": "In our tests on over 100 crystals, our DFT code's and VASP's mean charges of an element differed by 0.01 e in the median, and by about 0.3 e at most, in perchlorates, where our DFT code's match a calculation with all the electrons."}, "notes": ["A Bader charge is not an oxidation state: in a salt it's usually smaller, and in an alloy it also counts how the atoms share the space.", "Our own script averages the atoms' charges, and gives any maximum of the density on a bond between two like atoms of a non-metal or metalloid to those atoms.", "Electrons between the atoms, as in an electride, count as an atom's unless the density has a maximum there."], "values": {"mean_charges_e": {"Mg": 1.54, "Rh": -1.62, "In": 0.04}, "mean_basin_volumes_Å3": {"Mg": 7.2, "Rh": 26.5, "In": 23.2}}, "structure": {"cell": {"a": 3.914, "b": 9.801, "c": 8.359}, "sites": [["Mg", "4c", 0, 0.0569, 0.25], ["Rh", "4c", 0, 0.7646, 0.25], ["In", "8f", 0, 0.3582, 0.054]], "relaxed_in": "r²SCAN", "starting_structure": "a calculated one from the Alexandria database"}, "ground_state": {"method": "r²SCAN", "program": "our DFT code", "energy_above_hull_meV_per_atom": 19, "magnetic_order": "none"}, "notes_on_the_results": {"notes": ["The remaining notes are on the crystal's structure and ground state.", "Another structure of this formula, one from Alexandria in space group Pnma, lies 15 meV per atom below the crystal."]}, "run_times": {"this_property": ["Our DFT code, r²SCAN single point with Bader charges (8 atoms, 600 k-points): 28 s on 4 vCPUs (AMD EPYC)."]}}